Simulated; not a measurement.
{"formula": "NiCo2IrSe8", "space_group": "P2/m", "property": "electric field gradients and quadrupole couplings", "method": {"name": "r²SCAN", "program": "our DFT code", "known_error": "These runs use our DFT code's usual PAW data, as the ground state did."}, "notes": ["The gradients are for atoms at rest. Vzz is the tensor's principal value of largest size. A coupling is the size of eQVzz/h, for the isotope's tabulated quadrupole moment Q (Stone, IAEA, INDC(NDS)-0833, 2021). A site's number counts its element's sites in the structure's order.", "Spin–orbit coupling is left out, which can move the gradients at and beside Ir. In our tests it moved some heavy elements' by next to nothing, and Bi's in Bi₂Se₃ by over half.", "The gradients are those of the magnetic state, whose order, uneven filling of the orbitals or slight distortion can give a site a gradient or an asymmetry that the structure's symmetry forbids. Where it makes a site's atoms differ, the largest is given. An NQR line leaves out the hyperfine field of that order, which would split it.", "The remaining notes are on the crystal's structure and ground state.", "Without a U, r²SCAN can turn an insulating sulfide or selenide with moments into a metal, as r²SCAN did GaV₄S₈ in our tests, though most such metals had no gap in HSE06 either.", "r²SCAN can give a metal moments that are too large, or that the real one lacks, and can choose the wrong order."], "caution": "Some of these results are doubtful; see the notes after them.", "values": {"sites": {"Ni": {"Vzz_1e21_V_per_m2": 1.62, "asymmetry": 0.07, "isotope": "61Ni", "quadrupole_coupling_size_MHz": 6.34, "highest_NQR_line_MHz": 3.17}, "Co": {"Vzz_1e21_V_per_m2": 1.78, "asymmetry": 0.61, "isotope": "59Co", "quadrupole_coupling_size_MHz": 18.1, "highest_NQR_line_MHz": 3.72}, "Ir": {"Vzz_1e21_V_per_m2": 7.15, "asymmetry": 0.83, "Vzz_axis": "at 25° to its shortest bond (to Se)", "isotope": "191Ir", "quadrupole_coupling_size_MHz": 141, "highest_NQR_line_MHz": 78.2}, "Se1": {"Vzz_1e21_V_per_m2": 38.3, "asymmetry": 0.11}, "Se2": {"Vzz_1e21_V_per_m2": 32.3, "asymmetry": 0.73}, "Se3": {"Vzz_1e21_V_per_m2": 34.5, "asymmetry": 0.49}}}, "structure": {"cell": {"a": 4.923, "b": 7.447, "c": 5.991, "beta": 89.63}, "sites": [["Ni", "1a", 0, 0, 0], ["Co", "2l", 0.5, 0.2529, 0.5], ["Ir", "1b", 0, 0.5, 0], ["Se", "2m", 0.2024, 0, 0.6173], ["Se", "2n", 0.2062, 0.5, 0.6187], ["Se", "4o", 0.3003, 0.25, 0.125]], "relaxed_in": "r²SCAN", "starting_structure": "a calculated one from the Alexandria database"}, "ground_state": {"method": "r²SCAN", "program": "our DFT code", "energy_above_hull_meV_per_atom": 15, "magnetic_order": "ferrimagnetic"}, "notes_on_the_results": {"notes": ["By Löwdin's projections in our DFT code, Ir's d orbitals hold 7.94 electrons, and dxy + dx²−y² − (dxz + dyz)/2 − dz² is +0.06, with z along the axis of Vzz. These counts move charge from anions to cations, so they compare only between sites with like neighbours, and to about 0.03 electron. A positive imbalance makes Vzz more positive, but uneven p orbitals, which aren't counted, often outweigh it.", "The gradient at Ir is less sure than the known error says.", "The gradient at Ni is less sure than the known error says. In our repeats of gradients over 0.3 × 10²¹ V/m² that passed our other checks, our DFT code's and VASP's sizes differed by over a quarter at 17 of 48 sites of Ni, against 4% of the sites of most other elements.", "At Ni, Co, Se1, Se2 and Se3, a coarser mesh of k-points may change the gradient by up to a quarter, or by 0.04 × 10²¹ V/m² where it is small.", "Where the asymmetry is near 1, Vzz's sign and axis say little."]}, "run_times": {"this_property": ["Our DFT code, r²SCAN single point with electric field gradients (12 atoms, 864 k-points, spin-polarised): 1.7 min on 16 vCPUs (Intel Xeon).", "Our DFT code, r²SCAN single point with electric field gradients on a coarser k-mesh as a check (12 atoms, 420 k-points, spin-polarised): 64 s on 16 vCPUs (Intel Xeon).", "Our DFT code, r²SCAN single point (12 atoms, 420 k-points, spin-polarised): 91 s on 16 vCPUs (AMD EPYC).", "Together these used 69 vCPU-minutes."]}}